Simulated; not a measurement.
{"formula": "Ba3Sr2Ca8", "space_group": "C2/m", "property": "electric field gradients and quadrupole couplings", "method": {"name": "r²SCAN", "program": "dft", "known_error": "In our tests on 74 crystals, none a known magnet or with a U, 83 quadrupole couplings lay typically 10% from the measured ones, but small ones can be far off, and in four salts with nearly degenerate d orbitals Fe's Mössbauer splittings were mostly 1.6 to 3 times too large."}, "notes": ["The gradients are for atoms at rest. Vzz is the tensor's principal value of largest size. A coupling is the size of eQVzz/h, for the isotope's tabulated quadrupole moment Q (Stone, IAEA, INDC(NDS)-0833, 2021). A site's number counts its element's sites in the structure's order."], "caution": "Some of these results are doubtful; see the notes after them.", "values": {"sites": {"Ba1": {"Vzz_1e21_V_per_m2": 2.76, "asymmetry": 0.45, "Vzz_axis": "at 46° to its shortest bond (to Ca)", "isotope": "137Ba", "quadrupole_coupling_size_MHz": 15.8, "highest_NQR_line_MHz": 8.14}, "Ba2": {"Vzz_1e21_V_per_m2": -2.11, "asymmetry": 0.44, "isotope": "137Ba", "quadrupole_coupling_size_MHz": 12.0, "highest_NQR_line_MHz": 6.2}, "Sr": {"Vzz_1e21_V_per_m2": -1.51, "asymmetry": 0.47, "isotope": "87Sr", "quadrupole_coupling_size_MHz": 11.1, "highest_NQR_line_MHz": 1.82}, "Ca1": {"Vzz_1e21_V_per_m2": 0.31, "asymmetry": 0.67, "isotope": "43Ca", "quadrupole_coupling_size_MHz": 0.307, "highest_NQR_line_MHz": 0.063}, "Ca2": {"Vzz_1e21_V_per_m2": -1.77, "asymmetry": 0.36, "isotope": "43Ca", "quadrupole_coupling_size_MHz": 1.75, "highest_NQR_line_MHz": 0.37}, "Ca3": {"Vzz_1e21_V_per_m2": -0.57, "asymmetry": 0.7, "isotope": "43Ca", "quadrupole_coupling_size_MHz": 0.562, "highest_NQR_line_MHz": 0.114}}}, "structure": {"cell": {"a": 15.378, "b": 13.381, "c": 7.021, "beta": 112.39}, "sites": [["Ba", "2a", 0, 0, 0], ["Ba", "4h", 0, 0.2477, 0.5], ["Sr", "4i", 0.2996, 0, 0.1651], ["Ca", "4i", 0.1649, 0, 0.5817], ["Ca", "4i", 0.4336, 0, 0.7345], ["Ca", "8j", 0.1782, 0.2588, 0.1839]], "relaxed_in": "r²SCAN", "starting_structure": "a calculated one from the Alexandria database"}, "ground_state": {"method": "r²SCAN", "program": "dft", "energy_above_hull_meV_per_atom": 92, "magnetic_order": "antiferromagnetic"}, "notes_on_the_results": {"notes": ["At Sr, Ca1, Ca2 and Ca3, a coarser mesh of k-points may change the gradient by up to a quarter, or by 0.04 × 10²¹ V/m² where it is small.", "The gradients are those of the magnetic state, whose order, uneven filling of the orbitals or slight distortion can give a site a gradient or an asymmetry that the structure's symmetry forbids. Where it makes a site's atoms differ, the largest is given. Vzz runs from −0.57 to −0.46 at Ca3. An NQR line leaves out the hyperfine field of that order, which would split it.", "The remaining notes are on the crystal's structure and ground state.", "DFT often gives a metal weak moments that the real one lacks, so this one's may not be real.", "In its magnetic order, a distortion strains the crystal by up to 0.3% and shifts atoms by up to 0.06 Å, which is averaged out in the structure that is given."]}, "run_times": {"this_property": ["r²SCAN single point with electric field gradients, with its SCF unconverged, 2 runs (26 atoms, 96 k-points, spin-polarised): 17 to 30 min each on 16 vCPUs (Intel Xeon).", "r²SCAN single point with electric field gradients (26 atoms, 96 k-points, spin-polarised): 30 min on 32 vCPUs (Intel Xeon).", "r²SCAN single point with electric field gradients (26 atoms, 40 k-points, spin-polarised): 43 min on 16 vCPUs (AMD EPYC).", "Together these used 40 vCPU-hours."]}}